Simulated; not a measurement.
{"title": "Diffusion of Si through Nb₂N, by Nb vacancies", "series": ["Guests in Nb₂N, on the Nb site", "Si in conducting nitrides, on a metal's site"], "method": "Plane-wave PAW DFT in our DFT code, in a neutral periodic cell of the ideal crystal, of fixed size, at 0 K, with no zero-point energy or spin–orbit coupling. The learned potential PET-OMat-S 1.0 proposed starting structures, and gives none of the values. r²SCAN relaxed them with quicker settings: a 2×2×2 k-mesh, a smearing of 0.2 eV, coarser grids, larger cores for a host's late metals, and plane waves that fade out around 390 eV. r²SCAN's energies are single points at those structures, on a 6×6×6 mesh (interpolated from a coarser one) with that cutoff at 510 eV and a search for lower electronic and magnetic states, and are extrapolated from a smearing of 0.1 eV to none. PBEsol, RPBE and optB86b-vdW gave single points on the coarse mesh, with spin only where r²SCAN has moments and with those structures stretched to each one's own lattice, and take r²SCAN's correction for the mesh. HSE06 did likewise at r²SCAN's lattice, for r²SCAN's lowest form and highest saddle alone, though a hybrid on so coarse a mesh is unreliable in a conductor.", "search": "The potential found 33 forms and tried 153 paths between them. r²SCAN then made 21 relaxations, screened the saddles that could matter by single points, and made 13 climbing-image elastic bands, from bent starts. No saddle's vibrations were calculated. The search allows one vacancy, within 5.5 Å of the guest, and at most one host atom on a wrong site, so it leaves out clusters of vacancies. This is diffusion through the perfect lattice, while in a real film grain boundaries are often much faster.", "definitions": "The migration barrier is the highest saddle of the lowest path found on which the guest can travel without end, over the defect's lowest form. The pair has to travel as a whole, so the vacancy must also get round the guest, or leave it and come back. A binding energy is positive where the two attract. The activation energies are the highest saddle over the lone guest on its site, with and without the cost of making the vacancy, and hold at low temperature while few guests are paired. But where a vacancy costs less than the binding energy, most guests on these sites are paired in equilibrium, so the one with equilibrium vacancies counts from the pair, and equals the migration barrier. Clusters aren't allowed for. A guest that prefers another sort of site has to pay that difference too. A removed host atom goes to a reservoir at either of two limits. Each is where the host meets that pure element (body-centred cubic Nb; N₂ gas) or, if that comes first, where the other element's vacancies cost nothing. Each method has its own limits, which are named as in r²SCAN. These are outer bounds, which ignore antisites, the host's other compounds and any that the guest would form. A relaxation volume is by how much the defect would swell the crystal at a fixed shape (which the bulk modulus also assumes), and directions are on the conventional cell's three axes.", "known_errors": "Against measurements, the main method's activation energies with equilibrium vacancies, taken at a pure element's chemical potential or midway between the two and not at these records' narrower limits, were 51% off on average (2.25 eV, and at worst 101% too high, for Mo in MoSi₂) for 10 cases in TiC, ZrC, NbC, NiAl, MoSi₂, TiSi₂, CoSi₂ and TiN, and 9 were too high. That misses our mark for the values. The other functionals erred alike. The cell's size and the search's limits explain a part. The rest, which wasn't tested, is probably that real samples are off stoichiometry, and diffuse by clusters of defects or along boundaries. So diffusion in a real film may be many decades faster. The barrier wasn't checked apart from the other terms. In tests, a final mesh 1.6 times as dense moved 9 barriers by 0.01 eV on average (0.4% of their size, and 0.03 eV at most), and 21 vacancies' formation energies by 0.03 eV on average (1.4% of their size, and 0.13 eV at most). Cells of twice the size moved 14 barriers by 0.09 eV on average (3.0% of their size, and 0.39 eV at most), and 12 vacancies' formation energies by 0.07 eV on average (2.3% of their size, and 0.29 eV at most). VASP in our DFT code's place moved 7 barriers by 0.01 eV on average (0.3% of their size, and 0.02 eV at most), and 4 vacancies' formation energies by 0.01 eV on average (0.3% of their size, and 0.02 eV at most). The search can miss a lower path or form. Of 53 routes that a test searched again, twice as hard and with other potentials, 4 ended with a saddle or a resting form over 0.1 eV lower, and 2 with one that much higher, by up to 23% of the barrier. Binding energies are less sure in proportion. The denser mesh moved 7 of them by 0.03 eV on average (9% of their size, and 0.06 eV at most), and the larger cells moved 10 by 0.04 eV (10%, and 0.14 eV at most).", "host": {"name": "Nb₂N", "structure": "ε-Fe₂N type, a hexagonal metal with half its octahedral holes filled", "space_group": "P-31m (162)", "r²SCAN lattice constants, Å": [5.304, 5.304, 4.977], "r²SCAN bulk modulus, GPa": 270, "supercell": "108 sites, at least 11.72 Å from their images", "formation energy, eV per atom": {"r²SCAN": -1.05, "PBEsol": -1.07, "RPBE": -0.81, "optB86b-vdW": -1.05}, "r²SCAN mean Bader charges, e": {"Nb": 0.89, "N": -1.78}, "r²SCAN chemical potentials, in eV from the pure elements'": {"Nb-rich": {"Nb": 0.0, "N": -3.15}, "N-rich": {"Nb": -1.58, "N": 0.0}}}, "values": {"migration barrier, eV": {"r²SCAN": 3.27, "PBEsol": 3.13, "RPBE": 3.01, "optB86b-vdW": 3.12, "HSE06": 3.4}, "vacancy's formation energy, eV": {"against pure Nb": {"r²SCAN": 2.93, "PBEsol": 3.18, "RPBE": 2.66, "optB86b-vdW": 3.1}, "Nb-rich": {"r²SCAN": 2.93, "PBEsol": 3.18, "RPBE": 2.66, "optB86b-vdW": 3.1}, "N-rich": {"r²SCAN": 1.35, "PBEsol": 1.58, "RPBE": 1.44, "optB86b-vdW": 1.52}}, "activation energy with equilibrium vacancies, eV": {"Nb-rich": {"r²SCAN": 5.24, "PBEsol": 5.54, "RPBE": 4.83, "optB86b-vdW": 5.36}, "N-rich": {"r²SCAN": 3.67, "PBEsol": 3.93, "RPBE": 3.61, "optB86b-vdW": 3.78}}, "binding energy of the lowest pair, eV": {"r²SCAN": 0.95, "PBEsol": 0.77, "RPBE": 0.83, "optB86b-vdW": 0.86}, "activation energy at a fixed concentration of vacancies, eV": {"r²SCAN": 2.31, "PBEsol": 2.36, "RPBE": 2.18, "optB86b-vdW": 2.26}, "r²SCAN binding energy of a pair 4.98 Å apart, partly with the quicker settings, eV": 0.01, "the path's highest hop that moves the guest": {"in which": "an atom of Nb moves 2.91 Å and the guest moves 1.17 Å", "its top over the lowest pair, eV": {"r²SCAN": 3.05, "PBEsol": 2.99, "RPBE": 2.86, "optB86b-vdW": 2.96}}, "directions": "That barrier is for travel in all three dimensions.", "agreement": "r²SCAN, PBEsol, RPBE and optB86b-vdW put the migration barrier from 3.01 to 3.27 eV, a spread of 8% of r²SCAN's value."}, "rates": {"about": "Each is log₁₀ of a rate in s⁻¹, as ν exp(−E/kT) with that functional's energy. ν is 3.9 THz, the frequency in a sine-shaped well of the limiting hop's r²SCAN height, length and mass. That leaves out the entropy and the number of equivalent hops, which can add two or more decades, and an error of 0.1 eV is 0.75 decades at 400 °C.", "one pair's passages over the highest saddle": {"100 °C": {"r²SCAN": -31.5, "PBEsol": -29.7, "RPBE": -28.0, "optB86b-vdW": -29.6}, "400 °C": {"r²SCAN": -11.9, "PBEsol": -10.8, "RPBE": -9.9, "optB86b-vdW": -10.8}, "800 °C": {"r²SCAN": -2.7, "PBEsol": -2.1, "RPBE": -1.5, "optB86b-vdW": -2.1}}}, "the lowest form, in r²SCAN": {"form": "The guest lies off the sites, 1.55 Å from the nearest. Empty sites: Nb (1.5 Å from the guest), Nb (1.5 Å from the guest).", "guest's nearest atoms' distances, Å": {"N": [1.85]}, "guest's Bader charge, e": 0.15, "guest's Bader volume, Å³": 17.4, "guest's moment, μB": 0.0, "relaxation volume, Å³": -3.8, "atoms around the guest (x y z from it, Å)": "N 0.00 1.85 0.00; Nb 1.78 -1.27 1.31; Nb -1.78 -1.27 -1.31; Nb 1.75 1.78 1.20; Nb -1.75 1.78 -1.20; N -0.04 -1.29 -2.58; N 0.04 -1.29 2.58; Nb 0.86 -2.70 -1.25; Nb -0.86 -2.70 1.25"}, "the highest saddle, in r²SCAN": {"on a hop in which": "an atom of Nb moves 3.0 Å", "that atom's nearest atoms' distances, Å": {"N": [2.15, 2.17, 2.66], "Si": [2.51], "Nb": [2.76]}, "guest's nearest atoms' distances, Å": {"N": [2.08, 2.32, 2.68], "Nb": [2.51, 2.66, 2.67]}, "guest's Bader charge, e": -0.21, "guest's Bader volume, Å³": 14.8, "guest's moment, μB": 0.0, "relaxation volume, Å³": -3.8, "atoms around the guest (x y z from it, Å)": "N 1.40 -0.02 -1.54; N -1.48 1.55 0.88; Nb -1.96 0.46 -1.50; Nb 0.42 1.51 2.15; Nb 0.42 -1.55 2.13; N -1.44 -1.65 -1.55; Nb 2.21 -1.58 -0.30; Nb 2.26 1.51 -0.30; Nb -0.50 2.93 -0.32; Nb -2.26 -0.03 1.98; Nb -0.50 -3.09 -0.30; Nb 0.35 -1.54 -2.72; Nb 0.43 1.45 -2.83"}, "path": {"about": "Energies here are r²SCAN's with the quicker settings, over form A, which is the lowest with the final ones. These hops can be repeated without end, and each round advances the guest by 4.98 Å along [0 0 1] on average.", "forms": {"A": {"energy, eV": 0.0, "form": "The guest lies off the sites, 1.55 Å from the nearest. Empty sites: Nb (1.5 Å from the guest), Nb (1.5 Å from the guest)."}, "B": {"energy, eV": 0.39, "form": "The guest lies off the sites, 1.12 Å from the nearest. Empty sites: Nb (1.1 Å from the guest), Nb (2.0 Å from the guest)."}, "C": {"energy, eV": 0.56, "form": "The guest is on a site of Nb, 0.55 Å from its centre. Empty site: Nb (2.6 Å from the guest)."}, "D": {"energy, eV": 0.8, "form": "The guest is on a site of Nb, 0.41 Å from its centre. Empty site: Nb (2.9 Å from the guest)."}, "E": {"energy, eV": 1.16, "form": "The guest lies off the sites, 1.56 Å from the nearest. Empty sites: Nb (1.6 Å from the guest), Nb (1.6 Å from the guest)."}, "F": {"energy, eV": 0.67, "form": "The guest is on a site of Nb, 0.59 Å from its centre. Empty site: Nb (2.5 Å from the guest)."}, "G": {"energy, eV": 0.49, "form": "The guest is on a site of Nb, 0.37 Å from its centre. Empty site: Nb (3.1 Å from the guest)."}, "H": {"energy, eV": 0.74, "form": "The guest lies off the sites, 1.54 Å from the nearest. Empty sites: Nb (1.5 Å from the guest), Nb (1.6 Å from the guest)."}}, "hops": [{"from": "B", "to": "C", "in which": "an atom of Nb moves 2.91 Å and the guest moves 1.17 Å", "top, eV": 3.0}, {"from": "C", "to": "D", "in which": "an atom of Nb moves 3.0 Å", "top, eV": 3.24}, {"from": "D", "to": "E", "in which": "the guest moves 1.51 Å", "top, eV": 1.23}, {"from": "E", "to": "D", "in which": "the guest moves 1.51 Å", "top, eV": 1.23}, {"from": "D", "to": "C", "in which": "an atom of Nb moves 3.0 Å", "top, eV": 3.24}, {"from": "C", "to": "B", "in which": "an atom of Nb moves 2.91 Å and the guest moves 1.17 Å", "top, eV": 3.0}, {"from": "B", "to": "F", "in which": "the guest moves 1.47 Å", "top, eV": 0.67}, {"from": "F", "to": "G", "in which": "an atom of Nb moves 2.9 Å", "top, eV": 2.84}, {"from": "G", "to": "H", "in which": "the guest moves 1.66 Å", "top, eV": 0.93}, {"from": "H", "to": "G", "in which": "the guest moves 1.66 Å", "top, eV": 0.93}, {"from": "G", "to": "F", "in which": "an atom of Nb moves 2.9 Å", "top, eV": 2.84}, {"from": "F", "to": "B", "in which": "the guest moves 1.47 Å", "top, eV": 0.67}]}, "run_times": ["r²SCAN relaxation of the perfect supercell, in our DFT code (108 atoms): 61 s on 16 vCPUs (AMD EPYC).", "r²SCAN single points at the full cutoff, on the fine mesh with a search for lower electronic states, and on the coarse mesh, in our DFT code, 7 runs (107 to 108 atoms): 510 to 2,165 s each on 16 vCPUs (AMD EPYC, AMD EPYC 9755, Intel Xeon).", "single points in PBEsol, RPBE, optB86b-vdW, in our DFT code, 4 runs (107 to 108 atoms): 134 to 1,870 s each on 8 vCPUs (AMD EPYC).", "relaxations of a reference crystal or molecule in each functional, in our DFT code, 8 runs (1 to 9 atoms): 6 to 87 s each on 8 vCPUs (AMD EPYC).", "a search for forms and paths with the learned potential PET-OMat-S 1.0, which only proposes structures (107 atoms): 1,115 s on 8 vCPUs (Intel Xeon).", "a stretch of the search for the lowest path, which is many r²SCAN relaxations and elastic bands, in our DFT code, 3 runs (107 atoms): 473 to 2,804 s each on 16 vCPUs (AMD EPYC).", "single points in HSE06, in our DFT code (107 atoms): 51 s on one H100.", "a search for single sites' forms with the learned potential PET-OMat-S 1.0, which only proposes structures, 2 runs (107 to 108 atoms): 67 to 229 s each on 4 vCPUs (AMD EPYC, Intel Xeon).", "r²SCAN relaxations of one site, in our DFT code, 2 runs (107 to 108 atoms): 93 to 442 s each on 8 vCPUs (AMD EPYC)."]}